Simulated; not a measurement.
{"formula": "Li4BiGaO6", "space_group": "C2", "property": "band gap", "method": {"name": "HSE06, without phonons or spin–orbit coupling, but for the values that name the coupling", "program": "dft", "known_error": "In our tests on 31 oxides and halides of Zn, Cd, Ga, In, Ge, Sn or Sb, HSE06's gap was nearly always narrower than the measured one, by 0.55 eV on average."}, "notes": ["HSE06's band edges were sought on its k-mesh, at points where the ground state's bands lie at or near their edges, and where its own levels pointed to a narrower gap. So a place that symmetry doesn't fix is usually taken from those bands, and is only rough.", "The change that spin–orbit coupling makes to the gap is from HSE06 made self-consistent with it.", "Coordinates of k are in the reciprocal axes of the conventional cell."], "values": {"band_gap_eV": 3.76, "gap_type": "indirect", "valence_top_at": "near k = (0.54, 0.54, −0.17)", "conduction_bottom_at": "Γ", "least_direct_gap_eV": 3.9, "least_direct_gap_at": "Γ", "band_gap_with_spin_orbit_eV": 3.78, "least_direct_gap_with_spin_orbit_eV": 3.92}, "structure": {"cell": {"a": 5.221, "b": 9.092, "c": 5.181, "beta": 109}, "sites": [["Li", "2a", 0, 0, 0], ["Li", "2a", 0, 0.3188, 0], ["Li", "2a", 0, 0.6851, 0], ["Li", "2b", 0, 0.1646, 0.5], ["Bi", "2b", 0, 0.4986, 0.5], ["Ga", "2b", 0, 0.8321, 0.5], ["O", "4c", 0.2254, 0.6715, 0.7366], ["O", "4c", 0.2387, 0.8371, 0.2661], ["O", "4c", 0.2416, 0.9851, 0.7335]], "relaxed_in": "r²SCAN", "starting_structure": "a calculated one from the Open Quantum Materials Database"}, "ground_state": {"method": "r²SCAN", "program": "dft", "energy_above_hull_meV_per_atom": 9, "band_gap_eV": 2.77, "band_gap_with_spin_orbit_eV": 2.79, "magnetic_order": "none"}, "run_times": {"this_property": ["HSE06 single point with band energies, 2 runs (12 atoms): 10 s (36 k-points, bands at 1 k-point) and 44 s (100 k-points, bands at 7 k-points) on 16 vCPUs (Intel Xeon).", "HSE06+SOC single point with band energies (12 atoms, 36 k-points, bands at 1 k-point): 42 s on 16 vCPUs (Intel Xeon).", "Together these used 26 vCPU-minutes."]}}